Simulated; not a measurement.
{"formula": "Ti4Co3Ir", "space_group": "R-3m", "property": "relaxed structure and formation energy", "method": {"name": "r²SCAN", "program": "dft", "known_error": "On magnetic metals in our tests, it missed measured formation enthalpies by 0.08 eV per atom and volumes by 2% on average. Its competing phases and elements may have used any of our builds. Put on one zero, their energies agreed within 0.13 meV per atom in nine of ten, but about one magnetic run in fifty ended in another state."}, "notes": ["A learned potential took the relaxation's first steps, and DFT finished it. No distortion of lower symmetry was looked for, except any that an order of spins or orbitals brings, so the crystal may be unstable against one.", "The values with spin–orbit coupling rest on a further run, with no atom moved and the spins started along c. All the others leave it out.", "The hull is built from a list of measured and predicted phases of these elements, in the same method. Most of those were relaxed by a learned potential and then loosely by DFT, which in a few left the potential's cell as it was.", "In our tests the cohesive energies of 22 transition metals missed by 0.4 eV per atom on average, and a compound carries its elements' errors in proportion.", "The states at the Fermi level are averaged over about 0.1 eV.", "A label such as Ti1 counts that element's sites, in the structure's order.", "The formation energy is relative to ω-Ti (lower in r²SCAN than its usual form), ferromagnetic fcc Co (lower in r²SCAN than its usual form) and fcc Ir.", "Our list of phases has no other structure of this formula, so none was compared.", "r²SCAN puts the magnetic metals Cr, Fe and Co too low in energy beside many of their compounds, so one that has been made can seem unstable, most of all where that element is among its competing phases. In our tests, the formation energies of CoSb, Co₂P, Zr₂Co, HfCo₂, FeGe, FeSi and Cr₃Si lay about 0.1 to 0.2 eV per atom above measured ones, but those of Pt's alloys with Cr or Fe (CrPt₃, FePt, FePt₃ and Fe₃Pt) lay about as far below.", "r²SCAN can give a metal moments that are too large, or that the real one lacks, and can choose the wrong order."], "values": {"formation_energy_eV_per_atom": -0.579, "energy_above_hull_meV_per_atom": 0, "cohesive_energy_eV_per_atom": 5.58, "band_gap_eV": 0.0, "states_at_fermi_level_per_eV_per_atom": 0.68, "unenhanced_sommerfeld_coefficient_mJ_per_K2_per_mol_of_atoms": 1.6, "density_g_per_cm3": 8.43, "volume_Å3_per_atom": 13.81, "magnetic_order": "ferromagnetic", "kind_of_order_is_decided_in_this_method": true, "net_moment_μB_per_formula_unit": 3.57, "formation_energy_with_spin_orbit_eV_per_atom": -0.58, "band_gap_with_spin_orbit_eV": 0.0, "states_at_fermi_level_with_spin_orbit_per_eV_per_atom": 0.67, "dimensions_of_bonding": 3, "is_polar": false, "nearest_neighbours_Å": {"Ti–Co": 2.57, "Ti–Ir": 2.63}, "neighbours": {"Ti1": "5 Co (1 at 2.57, 3 at 2.60 and 1 at 2.67 Å), 3 Ir at 2.63 Å and 6 Ti (3 at 3.02 and 3 at 3.08 Å)", "Ti2": "7 Co (1 at 2.57, 3 at 2.60 and 3 at 2.63 Å), 1 Ir at 2.67 Å and 6 Ti (3 at 2.97 and 3 at 3.02 Å)", "Co1": "8 Ti (2 at 2.57 and 6 at 2.60 Å) and 6 Co at 3.02 Å", "Co2": "8 Ti at 2.57 to 2.67 Å, 3 Ir at 3.02 Å and 3 Co at 3.02 Å", "Ir": "8 Ti (6 at 2.63 and 2 at 2.67 Å) and 6 Co at 3.02 Å"}, "lowest_mixture_of_other_formulas": [{"formula": "TiCo", "space_group": "Pm-3m", "share_of_atoms": 0.5, "formation_energy_eV_per_atom": -0.408, "structure_is_from": "the Materials Project"}, {"formula": "Ti2CoIr", "space_group": "Fm-3m", "share_of_atoms": 0.5, "formation_energy_eV_per_atom": -0.734, "structure_is_from": "the Materials Project"}], "energy_above_that_mixture_meV_per_atom": -8}, "structure": {"cell": {"a": 4.272, "c": 20.971}, "sites": [["Ti", "6c", 0, 0, 0.1226], ["Ti", "6c", 0, 0, 0.3726], ["Co", "3a", 0, 0, 0], ["Co", "6c", 0, 0, 0.2499], ["Ir", "3b", 0, 0, 0.5]], "relaxed_in": "r²SCAN", "before_relaxation": {"source": "a calculated one from the Alexandria database", "space_group": "R-3m", "cell": {"a": 4.275, "c": 20.915}, "sites": [["Ti", "6c", 0, 0, 0.122], ["Ti", "6c", 0, 0, 0.3722], ["Co", "3a", 0, 0, 0], ["Co", "6c", 0, 0, 0.2496], ["Ir", "3b", 0, 0, 0.5]]}}, "run_times": {"relaxation_and_ground_state": ["The learned potential PET-OMat, first guess at the structure, which DFT may not use (8 atoms): 9 s on 4 vCPUs (AMD EPYC).", "r²SCAN single point, 7 runs (8 atoms): from 8 s (108 k-points, spin-polarised) to 37 s (864 k-points, spin-polarised) on 4 vCPUs (AMD EPYC), summing to 2.1 min.", "r²SCAN single point, 9 runs (spin-polarised): from 12 s (16 atoms, 256 k-points, light settings) to 56 s (32 atoms, 128 k-points, light settings) on 16 vCPUs (AMD EPYC), summing to 3.3 min.", "r²SCAN relaxation, 2 runs (spin-polarised, 5 steps): 11 s (8 atoms, 392 k-points) and 23 s (16 atoms, 196 k-points) on 16 vCPUs (AMD EPYC).", "r²SCAN single point with band energies (8 atoms, 864 k-points, bands at 213 k-points, spin-polarised): 15 s on 16 vCPUs (AMD EPYC).", "r²SCAN single point with density of states (8 atoms, 196 k-points, 1,568-point k-mesh for the density of states, spin-polarised): 12 s on 16 vCPUs (AMD EPYC).", "r²SCAN+SOC single point with density of states (8 atoms, 196 k-points, 1,568-point k-mesh for the density of states): 27 s on 16 vCPUs (AMD EPYC).", "Together these used 85 vCPU-minutes."]}}